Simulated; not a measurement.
{"molecule": "AlCl2(OtBu)", "what": "The cross section and rate for the ionisation of (tert-butoxo)dichloroaluminium by electrons, with its polarisability, in the gas", "formula": "C4H9AlCl2O", "ligands": {"OtBu": "tert-butoxo"}, "about": "Each species is calculated as one molecule in vacuum, in its lowest form found. Molecules are chosen to fill series, and some have never been made.", "series": ["The ions of MCl2(OtBu), in the gas", "The ions of Al(OtBu)X2, in the gas", "The ions of AlCl2X, in the gas"], "method": {"structure": "The lowest form found of the neutral, a singlet, from starts that the learned potential OrbMol-v2 proposed. It was relaxed in ωB97X-D3(BJ), in PySCF.", "cross_section": "The binary-encounter-Bethe (BEB) model of Kim and Rudd (Phys. Rev. A 50, 3954), a formula with no fitted constant, on the binding and kinetic energies of Hartree–Fock orbitals from PySCF 2.15.1. Those are in def2-TZVP. The level with the largest share (96%) of the orbital that ωB97X-D3(BJ)'s ion lacks is moved to ωB97M-V's vertical ionisation energy, as is any that lies above that, and the others keep Hartree–Fock's energies, which are often too deep. The rates depend strongly on those levels, so they're rougher than the peak. It's the total over all the ions that a collision gives, but leaves out excitation followed by autoionisation. Orbitals of like energies are listed together. Atoms beyond Ne have that basis uncontracted, and SBKJC core potentials, after Huo and Kim (Chem. Phys. Lett. 319, 576). Ionisation from those cores is left out.", "on_G₀W₀'s_levels": "The same sum, on ωB97X-D3(BJ)'s orbitals in that basis, with their binding energies from PySCF's G₀W₀ (density-fitted, by analytic continuation), and with no level moved. Each estimates a band of the photoelectron spectrum, without spin–orbit coupling, though beyond about 20 eV a real band often breaks up into satellites. Levels that DFT puts deeper than 40 eV only keep DFT's energies, and are marked so. A level's make-up is Löwdin's, in the free atoms' orbitals.", "dipole_and_polarisability": "ωB97M-V without its VV10 term, in PySCF, with all electrons in x2c-TZVPPall and diffuse functions. The polarisability is the electronic part alone, from the dipole in small static fields."}, "checks_against_measurements": ["On 13 measured peak cross sections of main-group molecules (etchants, CO2 and halides of Si, Ga, Ge and Sn), BEB on Hartree–Fock's levels is off by a mean of 1.54 Å² (20.6%), and it misses the limits that were set beforehand (20% in values, 50% in their differences, and 85% of those with the right sign). Its mean signed error is -9.8%, and its largest is 3.71 Å². Its differences between related molecules are 38% off, and 10 of the 11 that are clearly not zero have the right sign. On those 13, BEB on G₀W₀'s levels is off by 22.7%, and misses the limits too. On 7 more (alcohols, oxides of nitrogen and C2H2), which are too few to judge, the two are off by 12.5% and 20.6%, or 16.1% and 19.5% with a rough value for SiMe4.", "The rates, and the cross sections away from the peak, aren't checked.", "On 240 measured photoelectron bands up to 20 eV, of 50 small closed-shell molecules with no metal (matched in order), G₀W₀ is off by a mean of 0.24 eV (1.6%) and at most 1.0 eV, which passes the limit of 3% that was set beforehand. On 58 measured first bands of closed shells, many with heavy atoms, G₀W₀ is off by a mean of 0.15 eV (1.3%) and at most 0.5 eV, which passes the limit of 3% that was set beforehand. Radicals' aren't checked.", "On 16 measured polarisabilities (of hydrides, halides, three metallocenes and OsO4), ωB97M-V is off by a mean of 0.31 Å³ (3.6%), which passes the limit of 6% that was set beforehand, as do its trends. It had no case like this one, so this counts as unchecked."], "doubts": ["Some of these results are doubtful; see the notes after them."], "vertical_ionisation_energy_eV": {"ωB97M-V": 10.52, "PBE0-D3(BJ)": 10.22, "r²SCAN-D4": 9.89, "B2GP-PLYP-D3(BJ)": 10.67, "CCSD(T)": 10.72}, "Hartree–Fock_orbitals_[binding_eV,kinetic_eV,electrons]": [[12.1, 42.4, 2, "moved to the ionisation energy"], [12.1, 46.9, 2, "moved to the ionisation energy"], [12.6, 27.1, 2], [12.8, 22.9, 2], [13.2, 22.2, 2], [13.2, 25.4, 2], [13.9, 35.2, 4], [14.2, 27.6, 4], [14.6, 33.7, 2], [15.3, 28.6, 4], [15.9, 23.6, 2], [17.2, 31.8, 4], [17.9, 34.8, 2], [21.1, 42.4, 2], [25.7, 34.9, 4], [29.0, 40.0, 2], [29.6, 14.8, 4], [36.5, 67.6, 2], [305.9, 435.9, 8], [559.0, 794.4, 2]], "BEB_cross_section_Å²": {"12 eV": 0.284, "15 eV": 1.76, "20 eV": 6.32, "30 eV": 13.0, "50 eV": 18.7, "70 eV": 20.0, "100 eV": 19.6, "200 eV": 15.5, "500 eV": 9.09, "1000 eV": 5.5}, "its_peak": {"eV": 76, "Å²": 20.1}, "BEB_rate_coefficient_for_Maxwellian_electrons_m³_per_s": {"kT = 2 eV": {"value": 2.7e-16, "with_the_methods'_highest_and_lowest_ionisation_energies": [2.5e-16, 3.4e-16]}, "kT = 3 eV": {"value": 2.8e-15, "with_the_methods'_highest_and_lowest_ionisation_energies": [2.7e-15, 3.1e-15]}, "kT = 5 eV": {"value": 2.2e-14, "with_the_methods'_highest_and_lowest_ionisation_energies": [2.1e-14, 2.3e-14]}, "kT = 10 eV": {"value": 1.3e-13, "with_the_methods'_highest_and_lowest_ionisation_energies": [1.3e-13, 1.3e-13]}}, "on_G₀W₀'s_levels": {"G₀W₀_levels_[binding_eV,kinetic_eV,electrons,make-up]": [[10.9, 50.3, 4, "48% O 2p, 30% C 2p"], [12.0, 26.1, 2, "89% Cl 3p"], [12.2, 23.1, 2, "98% Cl 3p"], [12.5, 26.9, 2, "79% Cl 3p"], [12.6, 23.2, 2, "76% Cl 3p"], [12.9, 34.8, 4, "46% C 2p, 26% H 1s"], [13.5, 26.5, 2, "69% Cl 3p"], [13.5, 28.9, 2, "56% C 2p, 41% H 1s"], [13.8, 33.2, 2, "32% C 2p, 26% Cl 3p"], [14.4, 28.9, 4, "52% C 2p, 29% H 1s"], [15.0, 22.3, 2, "57% Cl 3p"], [15.8, 30.5, 4, "60% C 2p, 21% H 1s"], [16.5, 34.1, 2, "51% C 2p"], [19.1, 43.8, 2, "30% O 2p, 21% C 2s"], [22.7, 35.6, 4, "47% C 2s, 32% H 1s"], [25.2, 14.6, 4, "84% Cl 3s"], [25.2, 42.5, 2, "51% C 2s"], [30.8, 67.0, 2, "61% O 2s"], [279.9, 435.5, 8, "99% C 1s", "DFT's"], [522.7, 793.8, 2, "100% O 1s", "DFT's"]], "BEB_cross_section_Å²": {"12 eV": 0.169, "15 eV": 2.27, "20 eV": 7.49, "30 eV": 14.9, "50 eV": 20.9, "70 eV": 22.1, "100 eV": 21.4, "200 eV": 16.9, "500 eV": 9.8, "1000 eV": 5.92}, "its_peak": {"eV": 73, "Å²": 22.1}, "BEB_rate_coefficient_for_Maxwellian_electrons_m³_per_s": {"kT = 2 eV": 3.1e-16, "kT = 3 eV": 3.3e-15, "kT = 5 eV": 2.5e-14, "kT = 10 eV": 1.4e-13}, "agreement": "Its first level, at 10.92 eV, is 4% above ωB97M-V's vertical ionisation energy. Its peak is 10% above that on Hartree–Fock's levels, and its rate at kT = 3 eV is 18% above theirs."}, "in_ωB97M-V": {"dipole_moment_D": 2.29, "mean_polarisability_Å³": 15.3}, "atoms_in_ωB97X-D3(BJ)_Å": "Al 0.000 0.000 0.000; Cl 0.632 1.971 0.226; Cl -1.223 -0.455 -1.611; C 0.622 -0.453 3.325; C 1.217 -1.349 2.237; C 2.658 -0.941 1.923; C 1.147 -2.820 2.647; O 0.429 -1.218 1.049; H 0.664 0.606 3.022; H 1.178 -0.559 4.270; H -0.428 -0.727 3.510; H 2.704 0.117 1.617; H 3.059 -1.563 1.107; H 3.304 -1.069 2.805; H 0.103 -3.113 2.836; H 1.544 -3.458 1.843; H 1.734 -3.000 3.562", "notes_on_the_results": {"doubts": ["In PBE0-D3(BJ) and r²SCAN-D4, AlCl2(OtBu)⁺ at the neutral's structure slid away from the electronic state that it started in."]}, "run_times": ["ωB97X-D3(BJ) relaxations of a neutral species, with its vibrations, and its single points in four functionals and with spin–orbit coupling, and its ions at that structure, its Hartree–Fock orbitals and its dipole in small fields, in PySCF (17 atoms): 1,009 s on 8 vCPUs (AMD EPYC).", "ωB97X-D3(BJ) single points of a neutral and its cation, with the neutral's Hartree–Fock orbitals and G0W0 levels, in PySCF (17 atoms): 475 s on 8 vCPUs (AMD EPYC)."]}